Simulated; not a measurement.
{"formula": "FeTe6O13", "space_group": "P-1", "property": "electronic permittivity and Born charges", "method": {"name": "HSE06 perturbation theory, with the ions held, on the structure from r²SCAN+U (U = 2.5 eV on Fe), in its magnetic order and averaged over that order's domains", "program": "dft", "known_error": "In our tests of HSE06 on 15 magnetic insulators, beside four in which it gave no value or didn't finish, the electronic permittivity was typically 6% from the measured one, and no crystal's mean error was much over 10%, except in two compounds of Eu, whose values were 20 and 51% too high."}, "notes": ["The indices and the reflectance, at normal incidence, hold well below the gap and above the vibrations, and the polarisability is by Clausius and Mossotti's relation. A single permittivity is a mean over directions, and the single index and the reflectance follow from the mean electronic permittivity. The principal indices are listed lowest first, and the birefringence is their spread.", "Tensors have x along a and y in the plane of a and b, and a Born tensor is that of the atom at its site's listed position, with a row for each direction of the field. An element's sites are numbered in the structure's order.", "The structure's stability wasn't tested in HSE06.", "The values leave out spin–orbit coupling.", "The remaining notes are on the crystal's structure and ground state.", "The crystal's structure is within 0.1 Å of space group R-3.", "In our tests on oxides, the gap in r²SCAN with a U missed measured ones by 0.5 eV on average, and was about as often too wide as too narrow.", "r²SCAN+U can choose the wrong magnetic order, or give one to a crystal that really has none.", "With a U, an order of the d orbitals can distort a crystal far more than it really does."], "structure": {"cell": {"a": 8.692, "b": 8.721, "c": 8.731, "alpha": 71.92, "beta": 72.01, "gamma": 72.11}, "sites": [["Fe", "2i", 0.2431, 0.2422, 0.2428], ["Te", "2i", 0.031, 0.9209, 0.3229], ["Te", "2i", 0.0777, 0.6773, 0.9706], ["Te", "2i", 0.1668, 0.4871, 0.5575], ["Te", "2i", 0.3248, 0.0295, 0.9202], ["Te", "2i", 0.4418, 0.8331, 0.5135], ["Te", "2i", 0.4876, 0.5577, 0.1663], ["O", "2i", 0.0441, 0.383, 0.1342], ["O", "2i", 0.101, 0.4224, 0.3973], ["O", "2i", 0.11, 0.8751, 0.8008], ["O", "2i", 0.1257, 0.1986, 0.8887], ["O", "2i", 0.1366, 0.0418, 0.3837], ["O", "2i", 0.1972, 0.699, 0.4453], ["O", "2i", 0.2003, 0.8889, 0.1253], ["O", "2i", 0.3001, 0.5551, 0.8045], ["O", "2i", 0.385, 0.1357, 0.0405], ["O", "2i", 0.3973, 0.1011, 0.422], ["O", "2i", 0.4118, 0.4112, 0.4109], ["O", "2i", 0.4213, 0.3975, 0.1016], ["O", "2i", 0.446, 0.196, 0.6983]], "relaxed_in": "r²SCAN+U (U = 2.5 eV on Fe)", "starting_structure": "a calculated one from the Materials Project"}, "values": {"electronic_permittivity": 4.65, "refractive_index": 2.16, "principal_refractive_indices": [2.074, 2.196, 2.198], "birefringence": 0.124, "reflectance_below_the_gap": 0.134, "electronic_polarisability_Å3_per_formula_unit": 38.1, "electronic_permittivity_tensor": [[4.54, -0.21, -0.16], [-0.21, 4.68, -0.12], [-0.16, -0.12, 4.73]], "born_charges_e": [{"site": "Fe", "mean": 2.54, "tensor": [[2.55, -0.04, 0], [0, 2.52, -0.08], [-0.02, -0.02, 2.54]]}, {"site": "Te1", "mean": 4.64, "tensor": [[3.29, -0.87, 0.24], [-1.71, 5.07, -0.94], [1.14, 0.05, 5.55]]}, {"site": "Te2", "mean": 4.64, "tensor": [[4.13, -1.29, -1.74], [0.11, 5.88, 0.66], [-1.22, 0.13, 3.92]]}, {"site": "Te3", "mean": 4.4, "tensor": [[5.44, -0.28, -0.31], [-0.44, 4.26, 0.62], [-0.97, 0.23, 3.51]]}, {"site": "Te4", "mean": 4.66, "tensor": [[5.39, 0, -0.27], [-0.7, 3.27, -0.86], [-1.55, -1.53, 5.32]]}, {"site": "Te5", "mean": 4.43, "tensor": [[3.56, -0.42, 0.3], [0.27, 5.7, -0.31], [0.67, -0.42, 4.05]]}, {"site": "Te6", "mean": 4.41, "tensor": [[4.16, 0.49, -0.15], [-0.02, 3.33, -0.47], [0.15, 0.05, 5.76]]}, {"site": "O1", "mean": -2.05, "tensor": [[-2.09, -0.14, -0.42], [-0.98, -2.37, -0.12], [-0.09, 0.41, -1.7]]}, {"site": "O2", "mean": -2.06, "tensor": [[-3.04, 0.15, -0.69], [-0.01, -1.71, -0.7], [0.37, -0.46, -1.43]]}, {"site": "O3", "mean": -2.43, "tensor": [[-1.64, 0.4, -0.12], [0.31, -3.18, 1.86], [-0.31, 1.44, -2.46]]}, {"site": "O4", "mean": -2.44, "tensor": [[-2.85, 1.86, 0.27], [1.44, -2.77, -0.56], [0.46, -0.51, -1.69]]}, {"site": "O5", "mean": -2.05, "tensor": [[-1.96, -0.36, 0.21], [-0.48, -1.83, -0.1], [-0.58, -0.79, -2.36]]}, {"site": "O6", "mean": -2.39, "tensor": [[-1.71, -0.13, 0.19], [0.59, -3.69, 1.52], [-0.36, 1.09, -1.76]]}, {"site": "O7", "mean": -2.43, "tensor": [[-1.8, -0.17, 1.17], [0.04, -1.57, 0.04], [1.53, -0.12, -3.91]]}, {"site": "O8", "mean": -2.38, "tensor": [[-3.35, 1.75, 0.75], [0.99, -2.0, -0.67], [0.19, -0.3, -1.8]]}, {"site": "O9", "mean": -2.06, "tensor": [[-2.68, -0.43, -0.72], [0.38, -1.86, -0.15], [-0.05, -0.31, -1.63]]}, {"site": "O10", "mean": -2.08, "tensor": [[-1.97, -0.02, -0.36], [-1.0, -2.83, 0.45], [-0.71, 0.13, -1.45]]}, {"site": "O11", "mean": -2.91, "tensor": [[-2.29, 0.78, 1.42], [1.57, -3.06, -0.03], [0.4, 1.37, -3.38]]}, {"site": "O12", "mean": -2.07, "tensor": [[-1.82, -0.96, -0.19], [-0.4, -1.53, 0.14], [-0.17, -0.78, -2.87]]}, {"site": "O13", "mean": -2.39, "tensor": [[-1.31, -0.32, 0.41], [0.03, -1.64, -0.3], [1.09, 0.35, -4.21]]}]}, "ground_state": {"method": "r²SCAN+U", "program": "dft", "energy_above_hull_meV_per_atom": 2, "magnetic_order": "antiferromagnetic"}, "notes_on_the_results": {"notes": ["The remaining notes are on the crystal's structure and ground state.", "The crystal's relaxation began in space group R-3 with 40 atoms in the primitive cell, and didn't keep that symmetry."]}, "run_times": {"this_property": ["HSE06 single point (40 atoms, 8 k-points, spin-polarised): 45 min on 16 vCPUs (AMD EPYC).", "HSE06 DFPT permittivity and Born charges with their ground state (40 atoms, 8 k-points, further k-points of its own for the field's response, spin-polarised): 20 min on 32 vCPUs (AMD EPYC).", "Together these used 23 vCPU-hours."]}}